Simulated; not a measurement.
{"material": "amorphous Si₀.₈Hf₀.₂O₂ on Si", "family": "amorphous insulators on silicon, germanium and other cubic channels", "design": {"channel": "Si", "host": "Si", "guest": "Hf", "share": 0.2, "nitrogen": 0}, "what": "one cell of amorphous Si₀.₈Hf₀.₂O₂", "formula": "Hf7O70Si28", "method": "Quenched from the melt with the learned potential PET-MAD, which also gave the vibrations, and relaxed with its cell in r²SCAN (our DFT code). The gap with vibrations is from one snapshot, so its difference from the gap at rest is noisy. A gap is at Γ. It passes over one filled level for every 20 anions, and up to as many empty ones that are spread over fewer than ten atoms. The optical permittivity is from r²SCAN in VASP.", "check_against_measurements": {"summary": "This method failed its check, against internal photoemission from one group on 12 channels and photoemission from seven groups on silicon. Between channels, a change in the insulator's conduction edge over the channel's valence edge was 0.68 eV off (root mean square), where 0.5 was allowed and predicting no change gives 0.70. A change of insulator was 0.69 eV off for electrons, against 0.64, and 0.87 for holes, against 0.92. Without silica, both were about twice as far off as predicting no change. Against internal photoemission, the conduction edges of insulators other than silica lay 0.5 eV too low on silicon, on average, and 0.5 eV too high on germanium. Barriers for holes were 0.7 eV too high on average, and Al₂O₃'s and HfO₂'s on silicon 0.9 to 2.3 eV too high. Nine of the alloy channels weren't compared, SiGe among them. The channel's gap, which the barrier for electrons subtracts, is unchecked, as are the density, the permittivity and the bonds.", "properties": {}}, "caveats": ["By our own rule, a cell is partly crystallised if its cations' strongest Bragg peak is over half a perfect crystal's. Glassy ones have 0.15 to 0.4 of it, and some lie between.", "The hybrid's gaps of these glasses can miss those of real films by about 2 eV either way. Silica's is 9.9 eV against a measured 8.9 (Afanas'ev and Stesmans, 2000)."], "quench_ps": 13.8, "partly_crystallised": false, "density_g_cm3": 3.266, "optical_permittivity_zz": 2.364, "gap_ev": {"r2scan": 5.84, "hse06": 6.98, "dielectric_dependent_pbe0": 8.987, "dielectric_dependent_pbe0_with_vibrations": 9.747}, "cations": {"Hf": {"anions_around": 5.0, "median_bond_angstrom": 1.994}, "Si": {"anions_around": 4.0, "median_bond_angstrom": 1.621}}, "largest_force_left_ev_angstrom": 0.02, "structure_from_learned_potential": {"lattice_angstrom": [[11.746, 0.0, 0.0], [0.0, 11.746, 0.0], [0.0, 0.0, 11.746]], "sites_fractional": [["O", 0.1219, 0.3254, 0.7664], ["O", 0.057, 0.1758, 0.3799], ["O", 0.0345, 0.3042, 0.9896], ["O", 0.3382, 0.8191, 0.79], ["O", 0.9312, 0.2869, 0.52], ["O", 0.6146, 0.4694, 0.4669], ["Si", 0.4888, 0.418, 0.4934], ["Si", 0.9121, 0.4148, 0.4665], ["Si", 0.7331, 0.6586, 0.2742], ["Si", 0.4591, 0.0097, 0.993], ["Si", 0.0826, 0.7096, 0.9425], ["Hf", 0.0636, 0.6645, 0.4737], ["Si", 0.7188, 0.0808, 0.3354], ["O", 0.183, 0.0261, 0.4831], ["O", 0.1875, 0.2292, 0.5617], ["O", 0.9004, 0.9709, 0.8785], ["Si", 0.3535, 0.2294, 0.8771], ["O", 0.8376, 0.1537, 0.7343], ["O", 0.4473, 0.0005, 0.6932], ["Si", 0.4591, 0.8892, 0.7723], ["O", 0.8233, 0.7475, 0.216], ["O", 0.3253, 0.2299, 0.7358], ["Si", 0.9431, 0.1651, 0.4562], ["Hf", 0.2947, 0.674, 0.0686], ["O", 0.0185, 0.4996, 0.4478], ["O", 0.6749, 0.6299, 0.6181], ["O", 0.3461, 0.6067, 0.7161], ["O", 0.7645, 0.6325, 0.4077], ["O", 0.7555, 0.5392, 0.2056], ["O", 0.0365, 0.9769, 0.061], ["Si", 0.8998, 0.2816, 0.0142], ["Si", 0.9131, 0.0099, 0.0092], ["O", 0.8352, 0.1324, 0.3803], ["Si", 0.6494, 0.7662, 0.6411], ["O", 0.8209, 0.9324, 0.0799], ["O", 0.2282, 0.9392, 0.2464], ["O", 0.2141, 0.6343, 0.5335], ["O", 0.4435, 0.353, 0.3787], ["Si", 0.7178, 0.2187, 0.737], ["O", 0.4565, 0.1884, 0.2306], ["O", 0.0604, 0.8389, 0.4657], ["O", 0.7358, 0.3559, 0.7198], ["O", 0.4352, 0.1422, 0.4616], ["Si", 0.112, 0.2558, 0.8877], ["O", 0.1987, 0.5536, 0.1321], ["O", 0.6124, 0.8195, 0.5214], ["O", 0.9734, 0.667, 0.611], ["Hf", 0.9671, 0.0483, 0.7501], ["O", 0.8194, 0.5519, 0.8116], ["O", 0.9825, 0.4994, 0.2072], ["Hf", 0.4753, 0.1572, 0.6202], ["O", 0.9923, 0.7544, 0.8537], ["O", 0.6161, 0.7303, 0.2782], ["Si", 0.3232, 0.686, 0.8237], ["O", 0.6777, 0.1628, 0.2339], ["O", 0.823, 0.4781, 0.5506], ["O", 0.8438, 0.3444, 0.9068], ["O", 0.5461, 0.791, 0.7274], ["O", 0.0748, 0.1313, 0.8449], ["O", 0.6439, 0.2122, 0.8587], ["Si", 0.3044, 0.5525, 0.5966], ["O", 0.0749, 0.7025, 0.247], ["O", 0.8798, 0.1452, 0.0231], ["O", 0.3928, 0.1065, 0.9199], ["O", 0.4122, 0.5317, 0.5152], ["O", 0.4805, 0.3298, 0.5972], ["Si", 0.4047, 0.2227, 0.354], ["Si", 0.2191, 0.3062, 0.6702], ["Si", 0.7148, 0.5518, 0.5107], ["Si", 0.7635, 0.4297, 0.8339], ["O", 0.4511, 0.3226, 0.8965], ["O", 0.4463, 0.9285, 0.3034], ["Hf", 0.0904, 0.8745, 0.1854], ["Si", 0.857, 0.4437, 0.219], ["O", 0.5062, 0.922, 0.8995], ["Si", 0.0672, 0.5933, 0.1586], ["O", 0.9682, 0.0568, 0.5434], ["Si", 0.8344, 0.8839, 0.207], ["O", 0.0723, 0.9345, 0.6727], ["O", 0.6279, 0.0382, 0.4248], ["O", 0.2504, 0.4298, 0.6261], ["Hf", 0.5886, 0.8762, 0.3696], ["O", 0.1606, 0.7851, 0.0369], ["O", 0.2674, 0.2059, 0.3475], ["Si", 0.3539, 0.8974, 0.2094], ["O", 0.7326, 0.9463, 0.28], ["O", 0.3752, 0.9457, 0.081], ["O", 0.638, 0.1622, 0.6417], ["O", 0.3533, 0.7589, 0.1944], ["O", 0.9516, 0.9201, 0.2659], ["O", 0.0163, 0.6271, 0.0317], ["Si", 0.076, 0.9542, 0.5372], ["O", 0.5578, 0.0661, 0.0704], ["O", 0.1938, 0.6553, 0.8765], ["O", 0.2387, 0.2622, 0.9415], ["Si", 0.5843, 0.3137, 0.9336], ["Si", 0.5689, 0.1774, 0.1514], ["Hf", 0.8818, 0.6918, 0.7434], ["O", 0.5887, 0.2853, 0.0687], ["O", 0.6446, 0.4349, 0.9072], ["O", 0.7688, 0.8073, 0.6981], ["O", 0.3975, 0.6567, 0.9372], ["O", 0.8493, 0.3899, 0.3449], ["O", 0.8506, 0.3423, 0.1271], ["Si", 0.1797, 0.1585, 0.4413]]}, "structure_after_r2scan": {"lattice_angstrom": [[12.157, 0.065, 0.087], [0.065, 11.425, 0.063], [0.087, 0.063, 11.554]], "sites_fractional": [["O", 0.137, 0.3499, 0.7641], ["O", 0.0542, 0.1821, 0.3763], ["O", 0.0349, 0.3229, 0.9815], ["O", 0.3455, 0.8128, 0.7943], ["O", 0.9258, 0.2834, 0.525], ["O", 0.6169, 0.4618, 0.4586], ["Si", 0.4924, 0.4215, 0.4923], ["Si", 0.9061, 0.4144, 0.4696], ["Si", 0.7348, 0.663, 0.2718], ["Si", 0.458, 0.0113, 0.001], ["Si", 0.0864, 0.7092, 0.9504], ["Hf", 0.0676, 0.6588, 0.4673], ["Si", 0.7178, 0.0909, 0.3328], ["O", 0.1764, 0.0249, 0.4777], ["O", 0.1739, 0.2252, 0.5666], ["O", 0.9194, 0.9682, 0.8773], ["Si", 0.3526, 0.2353, 0.8761], ["O", 0.8301, 0.1437, 0.7364], ["O", 0.4493, 0.9996, 0.6999], ["Si", 0.4622, 0.8844, 0.7794], ["O", 0.8293, 0.7508, 0.2213], ["O", 0.325, 0.2303, 0.7327], ["Si", 0.9406, 0.1651, 0.4505], ["Hf", 0.2906, 0.6588, 0.0715], ["O", 0.0127, 0.4945, 0.4497], ["O", 0.6572, 0.6215, 0.6159], ["O", 0.3317, 0.599, 0.713], ["O", 0.7577, 0.6342, 0.4077], ["O", 0.7589, 0.5415, 0.2014], ["O", 0.0428, 0.9707, 0.0668], ["Si", 0.9066, 0.2877, 0.0084], ["Si", 0.9269, 0.0083, 0.01], ["O", 0.8334, 0.1369, 0.3768], ["Si", 0.6491, 0.7617, 0.6418], ["O", 0.8309, 0.9369, 0.0803], ["O", 0.2279, 0.9301, 0.2554], ["O", 0.2177, 0.6323, 0.5182], ["O", 0.4383, 0.3567, 0.3813], ["Si", 0.714, 0.2118, 0.7351], ["O", 0.4553, 0.1877, 0.2357], ["O", 0.0615, 0.8373, 0.4546], ["O", 0.7343, 0.3519, 0.7151], ["O", 0.4247, 0.1404, 0.4679], ["Si", 0.1164, 0.2717, 0.8827], ["O", 0.1935, 0.5415, 0.1434], ["O", 0.6151, 0.8245, 0.5218], ["O", 0.981, 0.6678, 0.6108], ["Hf", 0.9702, 0.0559, 0.745], ["O", 0.8197, 0.5532, 0.8045], ["O", 0.98, 0.4918, 0.2131], ["Hf", 0.48, 0.1566, 0.6223], ["O", 0.0002, 0.7508, 0.8576], ["O", 0.6223, 0.7386, 0.2704], ["Si", 0.3229, 0.6767, 0.8259], ["O", 0.6752, 0.1752, 0.2298], ["O", 0.8181, 0.4807, 0.5527], ["O", 0.8423, 0.3432, 0.9012], ["O", 0.5518, 0.7888, 0.7339], ["O", 0.0733, 0.15, 0.8314], ["O", 0.6369, 0.2107, 0.8569], ["Si", 0.3084, 0.5535, 0.584], ["O", 0.0721, 0.6925, 0.2626], ["O", 0.899, 0.1475, 0.0198], ["O", 0.3952, 0.1124, 0.9262], ["O", 0.4232, 0.5434, 0.5131], ["O", 0.4874, 0.3326, 0.6004], ["Si", 0.3982, 0.2241, 0.3581], ["Si", 0.2233, 0.3081, 0.6639], ["Si", 0.7087, 0.5478, 0.5091], ["Si", 0.7618, 0.4294, 0.8281], ["O", 0.4491, 0.3299, 0.8879], ["O", 0.4408, 0.9164, 0.313], ["Hf", 0.0903, 0.8712, 0.2009], ["Si", 0.8559, 0.4428, 0.2194], ["O", 0.5023, 0.9174, 0.9092], ["Si", 0.0669, 0.5844, 0.1677], ["O", 0.966, 0.0524, 0.5371], ["Si", 0.8388, 0.8907, 0.2115], ["O", 0.0688, 0.9311, 0.6703], ["O", 0.6223, 0.0509, 0.4186], ["O", 0.2646, 0.4211, 0.5967], ["Hf", 0.5883, 0.8824, 0.3683], ["O", 0.1607, 0.7793, 0.0511], ["O", 0.2645, 0.2122, 0.3502], ["Si", 0.3511, 0.89, 0.2171], ["O", 0.735, 0.9532, 0.2804], ["O", 0.3736, 0.952, 0.0918], ["O", 0.6385, 0.1542, 0.6388], ["O", 0.3513, 0.7493, 0.1926], ["O", 0.9504, 0.9273, 0.2722], ["O", 0.02, 0.6242, 0.04], ["Si", 0.0734, 0.9513, 0.5325], ["O", 0.5567, 0.065, 0.0757], ["O", 0.1979, 0.6546, 0.887], ["O", 0.2381, 0.2667, 0.9399], ["Si", 0.578, 0.3185, 0.9278], ["Si", 0.5645, 0.182, 0.1535], ["Hf", 0.8908, 0.695, 0.7443], ["O", 0.5742, 0.2926, 0.0662], ["O", 0.645, 0.4381, 0.9014], ["O", 0.7689, 0.7969, 0.6918], ["O", 0.3929, 0.6357, 0.938], ["O", 0.8445, 0.3882, 0.3479], ["O", 0.8524, 0.3423, 0.124], ["Si", 0.1729, 0.1622, 0.4395]]}, "run_times": ["r²SCAN and HSE06 on the channel's crystal in our DFT code (8 atoms): 26 s on 16 vCPUs (Intel Xeon).", "melt, quench and vibrations of the glass with PET-MAD, 6 runs (105 atoms): 878 to 936 s each on 4 vCPUs (Intel Xeon).", "r²SCAN relaxation of the glass in our DFT code, 6 runs (105 atoms): 92 to 231 s each on 16 vCPUs (AMD EPYC, Intel Xeon).", "levels of the glass in our DFT code, once with HSE06 and twice with dielectric-dependent PBE0, 6 runs (105 atoms): 227 to 608 s each on 16 vCPUs (AMD EPYC, Intel Xeon).", "melt and quench of the insulator on the channel with PET-MAD, 10 runs (224 atoms): 897 to 1,647 s each on 16 vCPUs (AMD EPYC).", "r²SCAN relaxation of the stack in our DFT code, 10 runs (224 atoms): 97 to 243 s each on 16 vCPUs (AMD EPYC, Intel Xeon)."]}